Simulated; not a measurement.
{"formula": "ZnSiP2", "space_group": "I-42d", "property": "the elastic constants, and the bulk, shear and Young's moduli", "method": {"name": "small strains, starting from the crystal as relaxed in vdW-DF-cx", "program": "VASP 6.6.1", "run_in": "vdW-DF-cx", "as_run": ["VASP strained the relaxed crystal, in vdW-DF-cx."], "in_general": "The cell is strained slightly along each independent direction, its atoms are relaxed, and the elastic constants are read from the stresses, in the ground state's own method and magnetic order. The moduli are Hill's means for a dense polycrystal at 0 K. They say how a perfect crystal gives at first, and nothing of when it yields or breaks. Our DFT code, VASP or ABINIT gives the forces and stresses, and our own scripts fit the constants to them. Outside our DFT code they also relax the atoms, and they correct VASP's stress for its cutoff."}, "notes": ["VASP strained the relaxed crystal, in vdW-DF-cx."], "structure": {"cell": {"a": 5.37, "c": 10.467}, "sites": [["Zn", "4a", 0, 0, 0], ["Si", "4b", 0, 0, 0.5], ["P", "8d", 0.265, 0.25, 0.125]], "relaxed_in": "vdW-DF-cx", "starting_structure": "a calculated one from the Open Quantum Materials Database"}, "values": {"bulk_modulus_in_GPa": 91, "shear_modulus_in_GPa": 54, "Young's_modulus_in_GPa": 136}, "notes_on_the_results": {"notes": ["Elastic constants in GPa (atoms relaxed under strains of about 1%, x along a and y in the plane of a and b): C₁₁ = 141, C₁₂ = 63.4, C₁₃ = 67.8, C₃₃ = 139, C₄₄ = 70.9, C₆₆ = 69.0.", "A polycrystal, by Hill's mean: bulk modulus 91.0 GPa, shear modulus 54.3 GPa, Young's modulus 136 GPa, Poisson's ratio 0.25."]}, "run_times": {"this_calculation": ["The learned potential PET-OMat, finite-difference Hessian to precondition DFT's relaxation, 4 runs (8 atoms): 8 to 10 s each on 4 vCPUs (AMD EPYC), summing to 37 s.", "VASP, vdW-DF-cx relaxation in a fixed cell for the elastic constants, 4 runs (8 atoms, 147 k-points, 3 steps): 97 s to 2.6 min each on 16 vCPUs, summing to 8.3 min.", "Together these used 2.3 vCPU-hours."]}}